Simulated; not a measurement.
{"property": "capture of carriers at a defect's level", "host": "germanium", "formula": "Ge", "space_group": "Fd-3m", "defect": "C on a site of Ge next to a vacancy of Ge", "symbol": "C_Ge–v_Ge", "level": "(-2/-3)", "series": ["Capture at the levels of C_Ge–v_Ge in germanium", "Capture at the (-2/-3) level of C_Ge in germanium, alone and with a neighbouring defect", "Capture at the (-2/-3) level of v_Ge in germanium, alone and with a neighbouring defect"], "method": "Every value is calculated by DFT, and not measured, in our plane-wave PAW DFT code. Each is under its method's name: the screened hybrid HSE06; DD-r²SCAN, which is r²SCAN with a share of 1/ε∞ = 0.065 of unscreened exact exchange; the middle-range hybrid HISS; or plain r²SCAN, whose gap is too narrow. The cell has 216 sites, on the measured lattice (at 298 K, doi:10.1107/S0021889875010965), with a shifted 2×2×2 k-mesh and smooth cutoffs centred on 390 eV (HSE06, DD-r²SCAN, HISS and r²SCAN). The defect's runs and the band edges take large frozen cores for Ge. Each charge's start came from a search of many sites, shapes and spins in r²SCAN and HSE06, on an earlier build. HSE06 relaxed those starts. To find two states that a downhill path joins, one charge's structure is then given the other charge and relaxed. Each method relaxed both states at those spins, and followed each along the line through the minima, with closed shells kept unpolarised. Lower electronic states were searched for at both minima's structures, and not at the other points. The points take a looser SCF tolerance than the default, which moved a test's energy by under 0.2 meV. Where the carrier leaves its orbital on the defect, the difference of the two curves is extended as a straight line. Levels have Kumagai and Oba's correction (Phys. Rev. B 89, 195205), and count from that method's own band edges. Cross-sections follow Alkauskas, Yan and Van de Walle (Phys. Rev. B 90, 075202), on each method's anharmonic curves. All take HSE06's electron–phonon coupling with the bands within 26 meV of the edge, uncorrected for the cell's charge, and a point charge's Sommerfeld factor at HSE06's harmonic mean mass. That analysis is by our own code. There is no spin–orbit coupling, dispersion term, vibrational entropy or narrowing of the gap by vibrations.", "lab_check": {"result": "This kind missed most of the marks that were set before it was compared with measurements. Only its levels passed. The figures are HSE06's, mostly for Si, Ge and GaN, and no gate oxide or silicon nitride was checked.", "levels": "Passed in HSE06 and DD-r²SCAN, and missed in the other two. 55 of 57 were found, and missed by 0.13 eV on average (10% of the gap), and by up to 0.67. DD-r²SCAN's missed by 0.13, HISS's by 0.18 and r²SCAN's by 0.28. Differences within a host missed by 0.14 eV, which is 90% of their mean size, though those over 0.2 eV had the right sign in 93% of pairs. The only three in oxides (Ga₂O₃ and ZnO) were all about 0.4 eV too shallow (34 to 71% of their depth). HSE06's gaps of GaN and AlN are 8% too narrow, and the other hybrids' 5 to 16% too wide. Oxides' gaps may be further off.", "relaxation_energies": "Missed. 20 were too large by 0.17 eV on average (53% of the measured mean), as an offset and not a factor, and the other hybrids' were larger still. In GaN about 0.07 eV of that comes from how the measured ones are defined. Changes within a host were good to 28%, and those over 0.1 eV had the right sign in 96% of pairs. Ten phonon energies were 37% too low, largely as they leave out the ions beyond the cell.", "light": "Missed. All 16 energies were too low, by 0.45 eV on average (17%; DD-r²SCAN's missed by 12% and HISS's by 11%) and by up to 1.3 in ZnO, though changes over 0.2 eV within a host all had the right sign. Ten widths in GaN were within 11% on average, but their order was unreliable.", "cross_sections": "Missed badly. 30 of 44 got a value. The 16 that release under three times their relaxation energy were off by a median factor of 10, and by up to 10⁵. The other 14 were off by a median factor of about 6,000, and by up to 10¹⁰ or more, nearly all too low, as were all 7 at attractive centres.", "barriers": "Missed. The cross-sections' own had a value for only 11, which missed by 0.02 eV on average, or as much as their size. Of the 16 classical barriers on the curves, 8 were under 0.1 eV, and the rest were 0.12 to 2.3 eV. So a high barrier or a small cross-section here doesn't show that the real capture is slow."}, "known_error": "A random sample, of 69 levels of 25 defects, was repeated in HSE06 in a cell about twice as large, at one k-point. In gaps over 2 eV the levels moved by 0.3% of the gap on average, the relaxation energies by 1.5% of their mean and the barriers by 5% of theirs. In narrower gaps those were 1.3%, 7% and 27%, the last mostly in a few cases. Cross-sections typically moved under twofold, but at worst by over 10⁵ (in Ge). By the later, fuller set of those repeats, about one in nine distances between the minima, and one in seven Huang–Rhys factors, moved by 10% or more. Searching 26 crossings in all coordinates changed their barriers by about 20% of their mean, and lowered 5 by over 0.1 eV. In a small cell, VASP's HSE06 repeated 172 sums of the two relaxation energies to 0.3% of their mean in the wider gaps, and to 0.5% in the narrower. In one more it ended in another electronic state, and was 55% higher. A barrier that rests on an extended curve is rough. Searching 61 defects again, with three times the random moves, found a lower state at 7 of their 183 stable charges (4%).", "definitions": "Q is the mass-weighted distance along the straight line from the higher charge's minimum (x = 0) to the lower's (x = 1). A charge's relaxation energy is its energy at the other's structure above its own minimum. Its phonon energy is from the cell's curvature along Q about that minimum, and its Huang–Rhys factor counts the phonons in its relaxation. A barrier on the curves is the least classical energy at which the two states meet, with the carrier at its band's edge. Tunnelling or a crossing off the line can make a real activation energy far lower, and a repulsive centre's field adds to it. Marcus's is (released − λ)²/4λ, for the mean relaxation energy λ, where the two are within twofold. A capture is inverted if it releases more than the final charge's relaxation energy. Light's energies are vertical ones, between the level and that band's edge. They're given where they lie in the gap and both charges keep the carrier on the defect, and don't show that it glows. A width is at half height, for a Gaussian. It takes one vibration along the line for all those in the cell, and so is narrower than they would give wherever soft and stiff ones both take part. A cross-section is for direct capture by many phonons alone, into one final structure, and is the coefficient over √(3kT/m), with the density-of-states mass. It leaves out capture through excited or hydrogen-like states, other vibrations, Auger capture and light, so a real one can be far larger. The carrier is taken to be in its band, though many oxides trap holes by themselves. A host's atom between the sites, with an empty site beside it, has sometimes just swung aside by about 1 Å, with its bonds whole. A small v is a vacancy.", "notes_with_values_in_HSE06_unless_they_name_another_method": ["Some of these results are doubtful; see the notes after them."], "band_gap_eV": {"HSE06": 0.79, "DD-r²SCAN": 0.7, "HISS": 1.06, "r²SCAN": 0.45}, "level_above_valence_band_eV": {"HSE06": 0.61, "DD-r²SCAN": 0.6, "HISS": 0.83, "r²SCAN": 0.5}, "distance_between_the_minima_u½Å": {"HSE06": 1.73, "DD-r²SCAN": 1.64, "HISS": 2.76, "r²SCAN": 1.4}, "longest_move_of_an_atom_Å": {"HSE06": 0.07, "DD-r²SCAN": 0.07, "HISS": 0.18, "r²SCAN": 0.06}, "states": [{"charge": -2, "net_spin_μB": 2, "structure_in_HSE06": "One C lies 0.54 Å from a 4-fold site of Ge, with 3 Ge at 1.99 Å. A 4-fold site of Ge is empty, 2.99 Å from the C.", "relaxation_energy_eV": {"HSE06": 0.06, "DD-r²SCAN": 0.05, "HISS": 0.11, "r²SCAN": 0.04}, "phonon_energy_meV": {"HSE06": 12, "DD-r²SCAN": 13, "HISS": 13, "r²SCAN": 13}, "Huang_Rhys_factor": {"HSE06": 4.6, "DD-r²SCAN": 4.0, "HISS": 8.9, "r²SCAN": 3.1}}, {"charge": -3, "net_spin_μB": 1, "structure_in_HSE06": "One C lies 0.54 Å from a 4-fold site of Ge, with 3 Ge at 1.99 Å. A 4-fold site of Ge is empty, 2.99 Å from the C.", "relaxation_energy_eV": {"HSE06": 0.06, "DD-r²SCAN": 0.06, "HISS": 0.16, "r²SCAN": 0.05}, "phonon_energy_meV": {"HSE06": 13, "DD-r²SCAN": 14, "HISS": 13, "r²SCAN": 14}, "Huang_Rhys_factor": {"HSE06": 4.8, "DD-r²SCAN": 4.4, "HISS": 12.0, "r²SCAN": 3.3}}], "electron_capture": {"reaction": "C_Ge–v_Ge(-2) + e⁻ → C_Ge–v_Ge(-3)", "centre": "repulsive", "energy_released_eV": {"HSE06": 0.18, "DD-r²SCAN": 0.11, "HISS": 0.23, "r²SCAN": -0.06}, "barrier_rests_on_an_extended_curve_in": "HSE06, DD-r²SCAN and HISS", "barrier_on_the_curves_eV": {"HSE06": 0.04, "DD-r²SCAN": 0.01, "HISS": 0.01, "r²SCAN": 0.06}, "Marcus's_barrier_eV": {"HSE06": 0.06, "DD-r²SCAN": 0.01, "HISS": 0.02, "r²SCAN": 0.06}, "emitted_light_eV": {"HSE06": 0.11, "HISS": 0.07}, "its_width_at_0_K_eV": {"HSE06": 0.07}, "absorbed_light_that_frees_the_carrier_eV": {"HSE06": 0.23, "DD-r²SCAN": 0.16, "HISS": 0.34}, "doubts_on_the_cross_section": "The coupling is that of one of several orbitals of nearly the same energy, so the carrier's own may differ.", "direct_multiphonon_cross_section_at_300_K_cm²": {"HSE06": 3.4e-17, "DD-r²SCAN": 6.1e-17, "HISS": 8.8e-17, "r²SCAN": 1.8e-19}, "its_range_among_the_hybrids_in_decades": 0.4, "in_HSE06": {"coupling_eV_per_u½Å": 0.0063, "coupling_taken_at": "C_Ge–v_Ge(-3)", "Sommerfeld_factor_at_300_K": 0.033, "coefficient_at_300_K_cm³_per_s": 8.7e-10, "cross_section_cm²": {"150 K": 5.2e-18, "450 K": 6.9e-17}, "its_activation_energy_near_300_K_eV": 0.05}}, "hole_capture": {"reaction": "C_Ge–v_Ge(-3) + h⁺ → C_Ge–v_Ge(-2)", "centre": "attractive", "energy_released_eV": {"HSE06": 0.61, "DD-r²SCAN": 0.6, "HISS": 0.83, "r²SCAN": 0.5}, "barrier_rests_on_an_extended_curve_in": "HSE06, DD-r²SCAN and HISS", "barrier_on_the_curves_eV": {"HSE06": "1.5 to over 2.5, by where the extension begins", "DD-r²SCAN": "1.6 to over 2.5, by where the extension begins", "HISS": "1.5 to 2.3, by where the extension begins", "r²SCAN": "not found, as too few points count"}, "Marcus's_barrier_eV": {"HSE06": 1.27, "DD-r²SCAN": 1.32, "HISS": 0.89, "r²SCAN": 1.2}, "emitted_light_eV": {"HSE06": 0.56, "DD-r²SCAN": 0.55, "HISS": 0.72}, "its_width_at_0_K_eV": {"HSE06": 0.06, "DD-r²SCAN": 0.06, "HISS": 0.06}, "absorbed_light_that_frees_the_carrier_eV": {"HSE06": 0.68, "DD-r²SCAN": 0.66, "HISS": 1.0}, "no_cross_section": "The curves give none."}, "agreement_between_methods": {"the_level_lies": {"in the gap's upper half": "HSE06, DD-r²SCAN and HISS", "outside the gap": "r²SCAN"}, "the_electron's_capture_is": {"inverted": "HSE06, DD-r²SCAN and HISS", "not inverted": "r²SCAN"}, "the_hole's_capture_is": {"inverted": "HSE06, DD-r²SCAN, HISS and r²SCAN"}, "range_of_λ_among_the_hybrids_as_percent_of_its_mean": 96}, "atoms_in_HSE06": {"orbital_that_takes_the_carrier": "By Löwdin's projections at x = 0.5 and one k-point, which can make like atoms differ, it has 18% on Ge6 (mostly p), 13% on Ge2 (mostly p), 6% on Ge7 (mostly p) and 5% on Ge9 (mostly p), and 24% on the half of the atoms that is furthest from the defect.", "bonds_and_near_distances_that_change_most_Å_from_-2_to_-3": ["Ge1–Ge2 3.252 → 3.147", "Ge6–C1 4.170 → 4.099", "Ge2–C1 4.151 → 4.100", "Ge12–Ge6 2.487 → 2.504", "Ge13–Ge9 2.477 → 2.461", "Ge10–Ge15 2.477 → 2.461", "Ge14–Ge7 2.476 → 2.461", "Ge16–Ge8 2.475 → 2.461", "Ge1–Ge11 2.491 → 2.504"], "shortest_distances_between_a_vacancy's_neighbours_Å": ["Ge–Ge 3.18 → 3.15 (4.00 in the perfect crystal)", "Ge–Ge 3.18 → 3.15 (4.00 in the perfect crystal)", "Ge–Ge 3.25 → 3.15 (4.00 in the perfect crystal)", "Ge–C 4.15 → 4.10 (4.00 in the perfect crystal)", "Ge–C 4.15 → 4.10 (4.00 in the perfect crystal)", "Ge–C 4.17 → 4.10 (4.00 in the perfect crystal)"], "columns": "atom | place at x = 0, in Å from the defect's middle | move to x = 1, in Å | moments at x = 0 and 1, in μB", "nearest_atoms": ["C1 | -0.86 0.86 0.86 | 0.00 0.00 0.00 | 0.52 0.52", "Ge1 | 2.07 -2.01 0.23 | -0.07 0.01 -0.01 | 0.10 0.01", "Ge2 | -0.23 -2.01 -2.07 | 0.01 0.01 0.07 | 0.10 0.01", "Ge3 | -1.81 -0.61 1.81 | 0.01 -0.01 -0.01 | 0.03 0.03", "Ge4 | 0.61 1.81 1.81 | 0.01 0.00 -0.01 | 0.03 0.03", "Ge5 | -1.81 1.81 -0.61 | 0.01 0.00 -0.01 | 0.03 0.03", "Ge6 | 2.05 0.21 -2.05 | -0.05 0.01 0.05 | 0.16 0.01", "Ge7 | -1.84 -3.58 -0.94 | -0.01 -0.02 -0.02 | 0.04 0.00", "Ge8 | 0.94 -3.58 1.84 | 0.02 -0.02 0.01 | 0.04 0.00", "Ge9 | 3.59 1.84 -0.92 | 0.01 0.01 -0.04 | 0.04 0.00", "Ge10 | 0.92 1.84 -3.59 | 0.04 0.01 -0.01 | 0.04 0.00", "Ge11 | 3.63 -3.63 -0.83 | -0.02 0.01 0.02 | 0.01 0.01", "Ge12 | 3.63 -0.86 -3.63 | -0.02 0.04 0.02 | 0.02 0.01", "Ge13 | 5.05 3.33 -2.25 | 0.01 0.02 0.00 | 0.02 0.00", "Ge14 | -3.33 -5.05 -2.26 | -0.01 -0.01 0.01 | 0.02 0.00", "Ge15 | 2.25 3.33 -5.05 | 0.00 0.02 -0.01 | 0.02 0.00", "Ge16 | 2.26 -5.05 3.33 | -0.01 -0.01 0.01 | 0.02 0.00"]}, "curves_in_HSE06": {"columns": "x | Q in u½Å | the cell's energy in eV above its own minimum, of C_Ge–v_Ge(-2) | of C_Ge–v_Ge(-3). Brackets mark a point that the curve leaves out, as one charge's electrons are changing their state there or before it, and a dash one that wasn't obtained.", "points": ["-6.94 | -12.01 | 2.587 | –", "-5.12 | -8.85 | 1.400 | –", "-3.34 | -5.78 | 0.606 | –", "-1.57 | -2.71 | 0.130 | (0.250)", "0.00 | 0.00 | 0.000 | 0.064", "0.25 | 0.43 | 0.004 | 0.036", "0.50 | 0.86 | 0.014 | 0.016", "0.75 | 1.30 | 0.032 | 0.004", "1.00 | 1.73 | 0.056 | 0.000", "2.47 | 4.28 | (0.299) | 0.142", "4.03 | 6.96 | (0.826) | 0.606", "5.58 | 9.64 | – | 1.408", "7.17 | 12.40 | – | 2.613"]}, "host_crystal": {"primitive_cell_Å": ["0.0000 2.8289 -2.8289", "-2.8285 -2.8288 0.0000", "0.0000 2.8289 2.8289"], "supercell_matrix": [[3, 6, 3], [3, 0, 3], [3, 0, -3]], "nearest_image_Å": 17, "means_over_directions_in_HSE06": {"optical_permittivity": 15.36, "static_permittivity": 15.4}, "masses_of_one_band_and_valley_in_HSE06": {"electron": {"density_of_states": 0.21, "harmonic_mean": 0.12}, "hole": {"density_of_states": 0.39, "harmonic_mean": 0.077}}}, "notes_on_the_results": {"notes_with_values_in_HSE06_unless_they_name_another_method": ["C_Ge–v_Ge(-2) has parallel spins that are shared among several atoms, which a hybrid's single determinant may favour too much.", "In HSE06 and DD-r²SCAN C_Ge–v_Ge(-2) has a partly filled level, so its values are less sure.", "In HSE06 and DD-r²SCAN the range of the hole's barrier includes an extension from a point at which two orbitals seem to mix, which tends to be too high.", "In HSE06, DD-r²SCAN and r²SCAN part of the carrier's orbital lies far from the defect's middle, so its values may depend on the cell's size.", "In r²SCAN the level lies outside the gap, so one of the two charges would give up its carrier to a band."]}, "run_times": ["HSE06 relaxation and search for lower electronic states in our DFT code, 3 runs (215 atoms): 45 to 58 s each on one H200.", "HSE06 in our DFT code: both charges' relaxations, the points of both curves, and the searches for lower electronic states (215 atoms): 459 s on one H200.", "HSE06 relaxation of the perfect supercell, and band edges in the primitive cell, in our DFT code (216 atoms): 19 s on one H200.", "HSE06 electron–phonon couplings with the band edges in our DFT code (215 atoms): 377 s on one H200.", "DD-r²SCAN in our DFT code: both charges' relaxations, the points of both curves, and the searches for lower electronic states (215 atoms): 619 s on one H200.", "DD-r²SCAN relaxation of the perfect supercell, and band edges in the primitive cell, in our DFT code (216 atoms): 21 s on one H200.", "HISS in our DFT code: both charges' relaxations, the points of both curves, and the searches for lower electronic states (215 atoms): 498 s on one H200.", "HISS relaxation of the perfect supercell, and band edges in the primitive cell, in our DFT code (216 atoms): 32 s on one H200.", "r²SCAN in our DFT code: both charges' relaxations, the points of both curves, and the searches for lower electronic states (215 atoms): 9,893 s on 32 vCPUs (Intel Xeon).", "r²SCAN relaxation of the perfect supercell, and band edges in the primitive cell, in our DFT code (216 atoms): 46 s on 32 vCPUs (AMD EPYC)."]}